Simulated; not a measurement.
{"formula": "HfTi2Pd4As4", "space_group": "Pm", "property": "electric field gradients and quadrupole couplings", "method": {"name": "r²SCAN", "program": "dft", "known_error": "In our tests on 74 crystals, 83 quadrupole couplings of various elements lay typically 10% from the measured ones, and within 25% four times in five, though small ones can be far off."}, "notes": ["The gradients are for atoms at rest. Vzz is the tensor's principal value of largest size. A coupling is the size of eQVzz/h, for the isotope's tabulated quadrupole moment Q (Stone, IAEA, INDC(NDS)-0833, 2021). A site's number counts its element's sites in the structure's order.", "Spin–orbit coupling is left out, which can move the gradients at and beside Hf. In our tests it moved some heavy elements' by next to nothing, and Bi's in Bi₂Se₃ by over half."], "caution": "Some of these results are doubtful; see the notes after them.", "structure": {"cell": {"a": 6.491, "b": 3.841, "c": 7.583, "beta": 90.75}, "sites": [["Hf", "1a", 0, 0, 0], ["Ti", "1a", 0.4943, 0, 0.1326], ["Ti", "1b", 0.5772, 0.5, 0.506], ["Pd", "1a", 0.4081, 0, 0.7551], ["Pd", "1a", 0.8972, 0, 0.3785], ["Pd", "1b", 0.1885, 0.5, 0.2594], ["Pd", "1b", 0.6798, 0.5, 0.8796], ["As", "1a", 0.3098, 0, 0.4403], ["As", "1a", 0.812, 0, 0.6899], ["As", "1b", 0.2784, 0.5, 0.9382], ["As", "1b", 0.7697, 0.5, 0.1984]], "relaxed_in": "r²SCAN", "starting_structure": "a calculated one from the Open Quantum Materials Database"}, "values": {"sites": {"Hf": {"Vzz_1e21_V_per_m2": -9.42, "asymmetry": 0.13, "isotope": "177Hf", "quadrupole_coupling_size_MHz": 768, "highest_NQR_line_MHz": 164}, "Ti1": {"Vzz_1e21_V_per_m2": -1.41, "asymmetry": 0.31, "isotope": "49Ti", "quadrupole_coupling_size_MHz": 8.43, "highest_NQR_line_MHz": 1.79}, "Ti2": {"Vzz_1e21_V_per_m2": 2.25, "asymmetry": 0.74, "isotope": "49Ti", "quadrupole_coupling_size_MHz": 13.4, "highest_NQR_line_MHz": 2.71}, "Pd1": {"Vzz_1e21_V_per_m2": null}, "Pd2": {"Vzz_1e21_V_per_m2": null}, "Pd3": {"Vzz_1e21_V_per_m2": null}, "Pd4": {"Vzz_1e21_V_per_m2": null}, "As1": {"Vzz_1e21_V_per_m2": 4.13, "asymmetry": 0.18, "Vzz_axis": "towards a neighbouring Pd", "isotope": "75As", "quadrupole_coupling_size_MHz": 31.1, "highest_NQR_line_MHz": 15.6}, "As2": {"Vzz_1e21_V_per_m2": -15.5, "asymmetry": 0.45, "Vzz_axis": "towards a neighbouring Hf", "isotope": "75As", "quadrupole_coupling_size_MHz": 116, "highest_NQR_line_MHz": 60.2}, "As3": {"Vzz_1e21_V_per_m2": 10.4, "asymmetry": 0.09, "Vzz_axis": "towards a neighbouring Pd", "isotope": "75As", "quadrupole_coupling_size_MHz": 78.4, "highest_NQR_line_MHz": 39.3}, "As4": {"Vzz_1e21_V_per_m2": 4.85, "asymmetry": 0.13, "Vzz_axis": "at 27° to its shortest bond (to Pd)", "isotope": "75As", "quadrupole_coupling_size_MHz": 36.5, "highest_NQR_line_MHz": 18.3}}}, "ground_state": {"method": "r²SCAN", "program": "dft", "energy_above_hull_meV_per_atom": 35, "magnetic_order": "none"}, "notes_on_the_results": {"notes": ["In 10²¹ V/m², Vzz comes out as −3.0 (asymmetry 0.10) at Pd1, −3.27 (asymmetry 0.20) at Pd2, −1.16 (asymmetry 0.36) at Pd3 and +2.86 (asymmetry 0.27) at Pd4. That isn't given as a value, since it's what is left of large parts that cancel, on which our codes have disagreed.", "By Löwdin's projections, As2's p orbital along the axis of Vzz holds 1.36 electrons, and the two across it 1.20 each on average; As3's p orbital along the axis of Vzz holds 1.21 electrons, and the two across it 1.31 each on average; As4's p orbital along the axis of Vzz holds 1.27 electrons, and the two across it 1.31 each on average. These counts move charge from anions to cations, so they compare only between sites with like neighbours, and to about 0.03 electron. In our tests an imbalance of under 0.2 electron followed the gradient poorly.", "At Hf, Ti1 and Ti2, a coarser mesh of k-points may change the gradient by up to a quarter, or by 0.04 × 10²¹ V/m² where it is small."]}, "run_times": {"this_property": ["r²SCAN single point with electric field gradients, 2 runs (11 atoms): 26 s (480 k-points) and 51 s (924 k-points) on 16 vCPUs (AMD EPYC).", "r²SCAN single point (11 atoms, 480 k-points): 49 s on 16 vCPUs (AMD EPYC).", "Together these used 34 vCPU-minutes."]}}